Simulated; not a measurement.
{"formula": "KLiS", "space_group": "P6_3/mmc", "property": "electric field gradients and quadrupole couplings", "method": {"name": "r²SCAN", "program": "dft", "known_error": "In our tests on 74 crystals, 83 quadrupole couplings of various elements lay typically 10% from the measured ones, and within 25% four times in five, though small ones can be far off."}, "notes": ["The gradients are for atoms at rest. Vzz is the tensor's principal value of largest size. A coupling is the size of eQVzz/h, for the isotope's tabulated quadrupole moment Q (Stone, IAEA, INDC(NDS)-0833, 2021).", "The remaining notes are on the crystal's structure and ground state.", "A real form can lie above another if it is made at high pressure or temperature. DFT can also misrank two forms, as r²SCAN puts rutile above anatase, and hcp Co above bcc.", "The gap in r²SCAN is typically 20 to 30% too narrow, by our tests."], "caution": "The crystal's structure or ground state is in some doubt; see the notes after the results.", "structure": {"cell": {"a": 4.194, "c": 8.953}, "sites": [["K", "2a", 0, 0, 0], ["Li", "2c", "1/3", "2/3", 0.25], ["S", "2d", "1/3", "2/3", 0.75]], "relaxed_in": "r²SCAN", "starting_structure": "a calculated one from the Materials Project"}, "values": {"sites": {"K": {"Vzz_1e21_V_per_m2": -1.77, "asymmetry": 0.0, "isotope": "39K", "quadrupole_coupling_size_MHz": 2.57, "highest_NQR_line_MHz": 1.29}, "Li": {"Vzz_1e21_V_per_m2": 0.38, "asymmetry": 0.0, "Vzz_axis": "along c", "isotope": "7Li", "quadrupole_coupling_size_MHz": 0.372, "highest_NQR_line_MHz": 0.186}, "S": {"Vzz_1e21_V_per_m2": 1.33, "asymmetry": 0.0, "isotope": "33S", "quadrupole_coupling_size_MHz": 2.24, "highest_NQR_line_MHz": 1.12}}}, "ground_state": {"method": "r²SCAN", "program": "dft", "energy_above_hull_meV_per_atom": 51, "magnetic_order": "none"}, "notes_on_the_results": {"notes": ["The remaining notes are on the crystal's structure and ground state.", "The crystal lies 51 meV per atom above another structure of this formula, one from the Materials Project in space group P4/nmm."]}, "run_times": {"this_property": ["r²SCAN single point with electric field gradients (6 atoms, 405 k-points): 4 s on 4 vCPUs (AMD EPYC)."]}}